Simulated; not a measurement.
{"material": "amorphous B₄₅Si₃₂Zr₂₃ oxynitride with 20% N", "nominal_atomic_percent": {"B": 17.22, "N": 12.35, "O": 49.39, "Si": 12.24, "Zr": 8.8}, "how_its_cells_were_made": "The learned potential PET-MAD-S 1.6 cooled 6 melts of about 101 atoms (starting temperature 4000 to 4300 K) at 110 to 120 K/ps, with its pressure corrected to DFT's, to 45% of their starting temperature, and then to 300 K in a few ps. VASP, in r²SCAN+rVV10 without spin, then relaxed each glass's atoms and volume at 0 K. Springs kept the hot anions from pairing. So fast a quench leaves more disorder than a real glass has, and the composition may really crystallise or unmix.", "caution": "Some of these results are doubtful; see the notes after them.", "cell": "Number 1 of 6. One cell's values scatter about the glass's.", "atoms_in_the_cell": {"B": 16, "N": 12, "O": 48, "Si": 12, "Zr": 9}, "structure": {"method": "A learned potential's quench, last relaxed in r²SCAN+rVV10 by our DFT code.", "cubic_cell_side_angstrom": 10.555, "positions_angstrom": {"B": [[3.2, 9.06, 10.22], [2.66, 3.21, 2.08], [4.86, 0.84, 1.78], [7.97, 1.48, 1.5], [2.6, 2.12, 7.37], [8.49, 4.38, 7.33], [4.81, 3.07, 0.66], [5.2, 5.3, 10.41], [2.72, 4.39, 3.95], [2.86, 10.1, 7.38], [2.64, 0.9, 9.45], [3.06, 10.21, 3.08], [9.4, 6.22, 2.61], [6.17, 0.86, 7.95], [3.72, 1.86, 3.84], [9.15, 2.89, 9.47]], "N": [[5.39, 3.85, 10.07], [8.33, 0.33, 0.85], [3.47, 5.55, 3.93], [3.08, 3.06, 3.53], [2.91, 0.83, 8.04], [1.99, 2.08, 9.95], [3.56, 3.56, 1.06], [10.24, 7.09, 3.36], [3.78, 0.85, 2.73], [9.59, 3.55, 8.24], [5.87, 7.75, 2.62], [1.22, 3.2, 1.83]], "O": [[10.43, 9.04, 5.2], [5.53, 10.23, 1.55], [3.0, 10.39, 10.31], [1.29, 4.71, 3.95], [5.89, 7.29, 5.32], [6.63, 5.12, 3.21], [7.82, 2.48, 2.23], [9.26, 5.7, 7.38], [9.98, 2.72, 10.52], [5.38, 1.9, 1.08], [1.22, 5.28, 8.99], [6.12, 7.1, 8.4], [5.88, 3.91, 5.39], [8.28, 6.7, 1.95], [3.39, 8.97, 2.54], [8.51, 3.85, 6.0], [9.97, 2.83, 4.08], [3.78, 9.14, 7.47], [9.55, 0.88, 6.33], [9.52, 6.0, 9.88], [3.26, 3.22, 7.85], [1.66, 9.87, 6.64], [2.02, 10.32, 3.99], [0.48, 0.7, 1.26], [10.35, 8.86, 0.64], [9.21, 0.13, 8.93], [4.28, 1.45, 5.04], [7.84, 8.65, 9.99], [2.41, 8.2, 9.51], [7.82, 2.67, 9.73], [2.2, 7.89, 4.85], [5.95, 2.21, 7.97], [1.7, 6.66, 1.27], [4.33, 8.43, 0.21], [6.08, 5.94, 0.65], [5.65, 9.78, 4.42], [7.97, 8.42, 4.29], [3.84, 5.98, 7.01], [5.99, 0.22, 6.76], [7.22, 4.53, 8.02], [1.63, 2.29, 6.44], [6.88, 1.55, 4.58], [10.39, 8.05, 8.46], [4.06, 5.84, 9.88], [9.66, 9.84, 2.96], [6.56, 0.21, 9.09], [9.63, 4.85, 2.51], [8.21, 8.65, 7.11]], "Si": [[10.19, 5.13, 8.66], [6.57, 3.34, 8.93], [0.19, 3.81, 3.06], [9.85, 10.17, 1.4], [5.72, 0.65, 5.22], [6.71, 6.3, 2.11], [7.92, 10.25, 9.81], [4.85, 8.77, 1.73], [1.51, 9.27, 5.13], [0.8, 2.12, 0.57], [9.52, 8.53, 3.89], [6.36, 8.35, 4.21]], "Zr": [[4.91, 5.59, 5.37], [7.39, 3.44, 4.25], [2.86, 4.05, 9.54], [9.85, 9.63, 7.34], [10.25, 2.56, 6.11], [1.88, 6.76, 3.23], [4.22, 7.33, 8.31], [0.62, 7.37, 10.25], [8.07, 7.31, 8.53]]}}, "density": {"method": "The volume that VASP's r²SCAN+rVV10 gave after the learned potential's quench.", "known_error": "It was 4% from the measured density (root mean square) in 45 oxide glasses and dense films.", "g_per_cm3": 3.2}, "thermal_conductivity": {"method": "Calculated by the harmonic theory of Allen and Feldman, in r²SCAN+rVV10 without spin, by our plane-wave PAW DFT code. That relaxed the cell's atoms again at its volume, to 0.003 eV/Å, and found its force constants by perturbation theory, at 500 eV and Γ. They were interpolated to 4×4×4 wavevectors, with the long-ranged forces of the Born charges. A mode's diffusivity sums its couplings to the others by the heat flux, and we gave that sum's delta function a Gaussian's standard deviation of 1.7 meV, which is four spacings of the lower half of the modes. The modes have Bose–Einstein statistics, and the structure is frozen at every temperature. Anharmonicity, the long free paths of sound waves, any electrons' heat and a film's interfaces are left out.", "known_error": "It usually reads low, and it failed its check on films. For about 55 bulk oxide glasses at room temperature, it gave a median 0.8 of the measured value, and 0.65 to 1.1 for eight in ten. About a quarter of those were measured as diffusivities, which we multiplied by our own heat capacities. For 19 oxide and nitride films the median was 0.8 too, but that range was 0.5 to 1.6, and it predicted the changes between one laboratory's films no better than assuming none. In–Zn and In–Ga–Zn oxides read 0.45 to 0.75, and no oxide of Hf or Zr could be checked. Other temperatures are nearly unchecked, and the cold values can be much lower still, as Si₃N₄'s was at 100 K.", "cautions": ["Some of these results are doubtful; see the notes after them."], "at_300_k_w_per_m_k": 0.757, "along_x_y_and_z_at_300_k_w_per_m_k": [0.752, 0.807, 0.711], "by_temperature_w_per_m_k": {"100 K": 0.376, "150 K": 0.518, "200 K": 0.62, "250 K": 0.697, "300 K": 0.757, "400 K": 0.842, "500 K": 0.898, "600 K": 0.935}, "notes_on_the_results": {"cautions": ["In this cell, some interpolated modes away from Γ are imaginary, and are left out."]}}, "dielectric_response": {"method": "Perturbation theory in r²SCAN+rVV10 by our DFT code, on a shifted 2×2×2 mesh, with the ions' part from the harmonic modes at Γ. One soft mode can dominate that part in a cell.", "known_error": "These weren't themselves checked against measurements. In 356 oxide cells both constants were a median 2% above those of a method in VASP, whose static constant erred by about 25% against measured oxides. That one was 1.6 to 1.8 times too high for five of nine films with much La or Zr, and only 0.4 to 0.6 of the four highest measured constants, those of Nb₂O₅, SrTa₂O₆, LaLuO₃ and a bismuth borate.", "electronic_dielectric_constant": 3.19, "static_dielectric_constant": 9.04, "mean_born_charges_e": {"B": 2.21, "N": -2.13, "O": -1.94, "Si": 3.45, "Zr": 4.68}}, "notes_on_the_results": {"caution": ["In this cell, as last relaxed in r²SCAN+rVV10 by our DFT code, boron has only two neighbours within 2 Å at 1 of 16 sites. The learned potential's fast quench often leaves such atoms, which a real glass needn't have. In r²SCAN+rVV10, cells with them typically have a harmonic mode at 1,800 to 2,100 cm⁻¹, which cells without them lack."]}, "run_times": ["r²SCAN+rVV10 relaxation, perturbation theory with a field and Allen–Feldman sums in our DFT code (97 atoms): 374 s on 16 vCPUs (AMD EPYC)."]}